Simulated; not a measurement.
{"formula": "EuRe2O8", "space_group": "P-3m1", "property": "relaxed structure and formation energy", "method": {"name": "r²SCAN+rVV10", "program": "our DFT code", "known_error": "On layered crystals in our tests, it missed measured formation enthalpies by 0.08 eV per atom and volumes by 1.9% on average. Its competing phases and elements may have used any of our builds. Put on one zero, their energies agreed within 0.13 meV per atom in nine of ten, but about one magnetic run in fifty ended in another state."}, "notes": ["A learned potential took the relaxation's first steps, and DFT finished it. No distortion of lower symmetry was looked for, except any that an order of spins or orbitals brings, so the crystal may be unstable against one.", "The values with spin–orbit coupling rest on a further run, with no atom moved and the spins started along c. All the others leave it out. In our tests on six compounds, our DFT code and VASP differed by 0.01 eV per atom on average in the coupling's effect on the formation energy.", "The hull is built from a list of measured and predicted phases of these elements, in the same method. Most of those were relaxed by a learned potential and then loosely by DFT, which in a few left the potential's cell as it was.", "In our tests the cohesive energies of 22 transition metals missed by 0.4 eV per atom on average, and a compound carries its elements' errors in proportion.", "A label such as O1 counts that element's sites, in the structure's order.", "r²SCAN can make the volume of a compound of divalent Eu 5% too small.", "r²SCAN+rVV10 can choose the wrong magnetic order, or give one to a crystal that really has none."], "caution": "Some of these results are doubtful; see the notes after them.", "structure": {"cell": {"a": 6.465, "c": 4.835}, "sites": [["Eu", "1a", 0, 0, 0], ["Re", "2d", "1/3", "2/3", 0.3632], ["O", "2d", "1/3", "2/3", 0.7175], ["O", "6i", 0.1852, 0.8148, 0.2552]], "relaxed_in": "r²SCAN+rVV10", "before_relaxation": {"source": "a calculated one from the Alexandria database", "space_group": "P-3m1", "cell": {"a": 6.408, "c": 6.643}, "sites": [["Eu", "1a", 0, 0, 0], ["Re", "2d", "1/3", "2/3", 0.289], ["O", "2d", "1/3", "2/3", 0.5503], ["O", "6i", 0.1834, 0.8166, 0.2005]]}}, "values": {"formation_energy_eV_per_atom": -2.16, "energy_above_hull_meV_per_atom": 2, "cohesive_energy_eV_per_atom": 5.9, "band_gap_eV": 0.08, "gap_is_direct": false, "least_direct_gap_eV": 0.12, "density_g_per_cm3": 6.19, "volume_Å3_per_atom": 15.91, "magnetic_order": "ferromagnetic", "kind_of_order_is_decided_in_this_method": false, "net_moment_μB_per_formula_unit": 7.0, "formation_energy_with_spin_orbit_eV_per_atom": -2.148, "band_gap_with_spin_orbit_eV": 0.0, "dimensions_of_bonding": 2, "is_polar": false, "nearest_neighbours_Å": {"Re–O": 1.71, "Eu–O": 2.41}, "neighbours": {"Eu": "6 O at 2.41 Å [EuO₆ octahedron, angles 84 to 96°]", "Re": "4 O (1 at 1.71 and 3 at 1.74 Å) [ReO₄ tetrahedron]", "O1": "1 Re at 1.71 Å", "O2": "1 Re at 1.74 Å and 1 Eu at 2.41 Å"}, "shortest_distances_of_other_pairs_Å": {"Re–Re": 3.96}, "lowest_mixture_of_other_formulas": [{"formula": "EuRe3O12", "space_group": "P6_3/m", "share_of_atoms": 0.485, "formation_energy_eV_per_atom": -2.035, "structure_is_by_analogy": true}, {"formula": "Eu2ReO6", "space_group": "P2_12_12_1", "share_of_atoms": 0.273, "formation_energy_eV_per_atom": -2.731, "structure_is_by_analogy": true}, {"formula": "ReO3", "space_group": "Im-3", "share_of_atoms": 0.242, "formation_energy_eV_per_atom": -1.776, "structure_is_from": "the Materials Project"}], "energy_above_that_mixture_meV_per_atom": 2}, "notes_on_the_results": {"notes": ["The crystal's relaxation moved far from the starting structure.", "Through its 6 O, Eu shares corners with 6 Re. Through its 4 O, Re shares corners with 3 Eu.", "The strongest bonds, judged by their lengths, form layers, and the shortest contact between those is O–O at 3.08 Å.", "The formation energy is relative to distorted bcc Eu (antiferromagnetic in r²SCAN+rVV10), hcp Re and O₂ molecules.", "The magnetic order is undecided, since the lowest states are too close to rank with confidence.", "The band gap is indirect, from M to A. Both edges of the gap belong to the majority spin. The least direct gap within one spin lies at A. r²SCAN puts europium's filled 4f states too high, so the real gap may be much wider than r²SCAN's.", "With spin–orbit coupling it has no gap, as the valence and conduction bands, of both spins together, touch."]}, "run_times": {"relaxation_and_ground_state": ["The learned potential PET-OMat, first guess at the structure, which DFT may not use (11 atoms): 10 s on 4 vCPUs (AMD EPYC).", "Our DFT code, r²SCAN+rVV10 single point, 10 runs (11 atoms, spin-polarised): from 17 s (175 k-points, light settings) to 36 s (5×5×5 k-mesh, light settings) on 4 vCPUs (Intel Xeon), summing to 3.6 min.", "Our DFT code, r²SCAN+rVV10 single point, 9 runs (spin-polarised): from 4 s (22 atoms, 75 k-points, light settings) to 17 s (22 atoms, 144 k-points, light settings) on 16 vCPUs, summing to 97 s.", "Our DFT code, r²SCAN+rVV10 relaxation, 7 runs (spin-polarised): from 6 s (11 atoms, 576 k-points, 2 steps) to 43 s (22 atoms, 75 k-points, 13 steps) on 16 vCPUs, summing to 2.3 min.", "Our DFT code, r²SCAN+rVV10 single point with band energies, 3 runs (11 atoms, spin-polarised): from 3 s (175 k-points, bands at 13 k-points) to 22 s (576 k-points, bands at 170 k-points) on 16 vCPUs, summing to 30 s.", "Our DFT code, r²SCAN+rVV10+SOC single point with band energies (11 atoms, 175 k-points, bands at 13 k-points): 28 s on 16 vCPUs (Intel Xeon).", "Together these used 94 vCPU-minutes."]}}